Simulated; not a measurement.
{"material": "amorphous SiO₂/largely crystalline HfO₂ with an oxide layer of 75% Ba and 25% Dy", "family": "dipole layers between amorphous silica and largely crystalline hafnia", "design": {"dopant": "Ba", "codopant": "Dy", "share": 25}, "added_cations_1e14_per_cm2": {"Ba": 5.44, "Dy": 1.81}, "method": "Learned potentials made this structure. NEP89 quenched the two films, and PET-MAD relaxed them, and then, with every mass set to 25 u, melted the middle of the stack at 5000 K, held it at 3200 K for 4.5 ps, cooled it to 1400 K in 9 ps and then to 100 K, and relaxed it. r²SCAN in our DFT code at 500 eV (PAW, Γ point, dipole correction) then relaxed it for up to 12 steps, towards 0.12 eV/Å. Atoms tagged 0 stayed where the potentials put them, and those tagged 2 moved as one body. The undoped stacks' and crystalline oxides' values were calculated beforehand in our DFT code, with the same PAW files. A threshold shift is the vacuum step of a blank, which is the same stack with a layer of HfO₂, less this stack's. The learned potential is poor for open 4f shells, so it melted Y in place of Dy, and only the DFT relaxation tells the two apart. There Dy is trivalent, with its 4f electrons held in the core, so their levels are left out of the gap.", "check_against_measurements": "This method missed its check: for six elements, differences between mean shifts were 0.32 V off, where 0.25 was allowed and predicting no change gives 0.44. That supports a large change's direction, and not its size. The other quantities are unchecked. No measured shift was compared for Ba. Measured with Dy alone, in other stacks: about −0.25 V from a 1 nm cap, of which an unknown share reached the interface (Van Elshocht et al., Journal of Vacuum Science and Technology B 27, 209, 2009).", "limits": "There is no silicon channel, gate metal or fixed charge, and the layer was put at the interface by hand. The potentials have no explicit long-range electrostatics. PET-MAD's energies favour large dipoles more than r²SCAN's do, so it probably exaggerates differences between layers. The slab's free faces can set its gap. The melt's height is fixed by an assumed volume for each oxide, which the added thickness mostly repeats.", "note": "This is one small glass. Its step scatters from glass to glass by 0.6 to 1.2 V, depending on the layer, so only the mean of many is a prediction. A state's shares are as our DFT code divides it among the atoms, and another division would give other shares.", "caution": "Some of these results are doubtful; see the notes after them.", "zero_of_the_shifts": "The blank only adds HfO₂ to HfO₂, which should shift nothing, yet its vacuum step lies 0.26 ± 0.05 V from that of the stack with no layer, for an unknown cause. So the zero of these shifts is unsure by about that much, and those from the blank were mostly more negative than the measured ones.", "threshold_shift_of_all_cells_V": {"mean": -1.202, "standard_error": 0.08, "cells": 128, "mean_from_the_stack_with_no_layer": -0.937}, "r2SCAN": {"vacuum_step_hafnia_less_silica_eV": -0.432, "slab_gap_eV": 4.321, "highest_filled_state_shares": {"O": 0.94, "Si": 0.0, "Hf": 0.04, "Ba": 0.01, "Dy": 0.01}, "lowest_empty_state_shares": {"O": 0.67, "Si": 0.17, "Hf": 0.03, "Ba": 0.12, "Dy": 0.01}, "threshold_shift_V": -0.301, "largest_force_left_eV_per_angstrom": 0.113, "dopants": {"Ba": {"effective_coordination_number": 5.3, "oxygen_bond_angstrom": 2.68, "share_of_its_oxygens_on_Si": 0.48, "share_of_its_oxygens_on_Hf": 0.52}, "Dy": {"effective_coordination_number": 5.64, "oxygen_bond_angstrom": 2.255, "share_of_its_oxygens_on_Si": 0.17, "share_of_its_oxygens_on_Hf": 0.83}}, "Si_O_Si_bridges": 43, "oxygens_on_one_Si": 10, "O_O_bonds": 0}, "structure_from_the_learned_potentials": {"cell_angstrom": [10.5, 10.5, 30.0], "elements": "O O Si O O O O O O O Si O O O Si Si O O Si Si O O Si Si O O Si O Si Si O Si Si Si Si Si O Si Si O Si O Si O O O O O Si O O O O O O Si O O O O O O O Si O O Si O O O O O O Hf Hf Hf O O O Hf O O O O O Hf O O O Hf Hf Hf O O O Hf O O O O O Hf O O O O O O O Hf O O O O Hf O Hf O O Hf Hf O O O Hf O O O O O Hf O Hf Hf Hf Hf O Hf O O O Hf O Hf Ba Dy Dy O O Ba Ba O O O Ba Ba O O O Ba O", "tags": "10100010110100101111011010000011100011111111101011110000100000100001011122112221211122111112122221211212212122121111121221112222222111121112222111111111111111111", "positions_angstrom": [[9.273, 0.995, 11.21], [10.096, 2.97, 6.304], [1.346, 2.616, 13.894], [10.276, 7.886, 8.427], [8.275, 9.634, 7.784], [0.673, 5.413, 7.546], [8.787, 5.581, 10.132], [6.567, 9.819, 5.639], [0.778, 5.839, 9.877], [2.907, 2.225, 14.214], [7.968, 6.648, 6.653], [6.565, 6.252, 13.178], [10.433, 0.871, 7.848], [6.603, 4.826, 8.645], [6.863, 7.581, 12.211], [10.237, 1.318, 6.294], [4.571, 3.975, 13.567], [9.111, 2.441, 13.398], [9.378, 2.624, 14.997], [7.368, 4.87, 12.872], [8.426, 7.992, 5.797], [7.026, 3.894, 14.128], [10.146, 5.137, 14.045], [3.906, 7.888, 8.203], [6.946, 4.337, 11.368], [9.047, 0.356, 5.669], [1.273, 0.52, 8.679], [5.052, 3.951, 6.823], [8.095, 9.594, 6.171], [8.754, 8.41, 8.736], [5.525, 5.377, 15.753], [2.979, 9.535, 10.579], [3.356, 1.948, 10.073], [2.573, 0.771, 6.14], [4.541, 2.48, 7.274], [5.128, 10.182, 6.304], [2.636, 9.135, 12.062], [4.136, 2.525, 12.966], [9.95, 2.183, 11.973], [8.55, 8.896, 10.213], [7.178, 5.43, 10.103], [3.845, 0.429, 10.406], [5.575, 4.036, 14.872], [5.101, 1.285, 12.999], [3.473, 2.784, 11.472], [2.347, 10.496, 7.575], [9.529, 4.253, 15.327], [4.578, 6.407, 8.054], [10.079, 4.644, 9.992], [10.265, 3.581, 11.187], [6.661, 6.85, 10.707], [8.974, 5.157, 12.928], [7.896, 7.128, 8.222], [5.435, 1.147, 6.986], [3.135, 2.264, 6.478], [9.962, 4.317, 7.266], [5.817, 8.786, 12.289], [4.354, 2.448, 8.881], [2.32, 7.533, 7.964], [6.473, 6.124, 6.296], [8.878, 5.3, 6.543], [1.109, 0.936, 5.459], [3.89, 8.496, 9.701], [0.96, 6.769, 8.439], [9.624, 3.639, 8.713], [4.681, 8.892, 7.189], [5.628, 5.337, 7.446], [1.848, 1.872, 9.444], [3.78, 10.468, 5.38], [0.94, 1.765, 12.581], [5.28, 2.792, 15.849], [1.472, 9.858, 9.83], [5.74, 5.651, 22.609], [6.994, 2.149, 24.191], [0.466, 5.411, 20.468], [3.287, 4.113, 19.208], [8.463, 5.653, 22.796], [5.74, 2.15, 22.609], [5.702, 0.4, 24.566], [3.597, 7.404, 19.276], [5.701, 7.406, 24.565], [4.572, 0.401, 20.964], [4.408, 3.943, 20.975], [2.287, 8.778, 19.697], [0.448, 3.902, 24.557], [9.579, 7.402, 23.084], [8.252, 8.12, 12.885], [10.123, 7.466, 20.698], [1.622, 0.699, 20.197], [3.504, 2.101, 16.58], [10.452, 0.478, 17.191], [6.996, 9.148, 24.191], [4.294, 2.292, 18.798], [3.215, 2.152, 22.805], [5.743, 9.147, 22.607], [9.577, 3.902, 23.083], [0.448, 0.401, 24.558], [10.374, 9.469, 18.517], [8.464, 9.151, 22.797], [4.727, 5.605, 18.891], [9.92, 1.896, 18.566], [4.327, 7.404, 23.095], [9.644, 9.883, 15.717], [8.144, 7.4, 24.614], [2.889, 3.902, 24.617], [4.598, 7.23, 20.996], [5.701, 3.904, 24.566], [9.715, 3.87, 20.996], [8.142, 3.902, 24.609], [1.739, 9.15, 24.191], [6.856, 3.846, 20.153], [0.447, 7.402, 24.558], [7.697, 9.088, 18.928], [2.156, 5.958, 19.422], [6.099, 5.714, 20.468], [1.895, 0.903, 17.208], [5.676, 2.203, 20.506], [0.49, 5.646, 22.601], [7.257, 7.348, 20.718], [1.741, 5.649, 24.189], [6.996, 5.652, 24.19], [5.016, 8.953, 18.99], [6.852, 0.775, 19.872], [3.723, 7.391, 17.207], [9.578, 0.402, 23.085], [3.212, 9.154, 22.805], [2.888, 0.402, 24.62], [3.213, 5.653, 22.803], [0.487, 2.15, 22.603], [8.144, 0.4, 24.612], [4.328, 0.402, 23.096], [9.689, 0.378, 21.02], [8.723, 7.418, 18.915], [0.512, 9.428, 20.414], [6.353, 9.298, 20.425], [4.329, 3.904, 23.094], [1.594, 3.61, 20.146], [0.184, 2.092, 20.405], [9.913, 5.564, 18.856], [0.489, 9.147, 22.603], [8.46, 2.151, 22.797], [1.741, 2.151, 24.189], [2.887, 7.402, 24.618], [5.654, 6.849, 17.018], [1.17, 6.192, 16.839], [3.397, 0.13, 19.019], [8.696, 8.068, 15.156], [2.74, 3.858, 17.282], [6.531, 8.238, 15.935], [8.244, 3.856, 17.986], [6.845, 0.182, 17.164], [7.064, 6.254, 18.415], [10.496, 6.624, 14.481], [9.248, 7.245, 17.027], [6.801, 0.292, 10.929], [4.314, 9.491, 14.107], [0.471, 2.111, 15.178], [4.366, 0.363, 16.842], [1.005, 4.214, 13.705], [10.406, 9.075, 11.931], [8.601, 1.892, 16.154]]}, "structure_after_r2SCAN": {"cell_angstrom": [10.5, 10.5, 30.0], "elements": "O O Si O O O O O O O Si O O O Si Si O O Si Si O O Si Si O O Si O Si Si O Si Si Si Si Si O Si Si O Si O Si O O O O O Si O O O O O O Si O O O O O O O Si O O Si O O O O O O Hf Hf Hf O O O Hf O O O O O Hf O O O Hf Hf Hf O O O Hf O O O O O Hf O O O O O O O Hf O O O O Hf O Hf O O Hf Hf O O O Hf O O O O O Hf O Hf Hf Hf Hf O Hf O O O Hf O Hf Ba Dy Dy O O Ba Ba O O O Ba Ba O O O Ba O", "tags": "10100010110100101111011010000011100011111111101011110000100000100001011122112221211122111112122221211212212122121111121221112222222111121112222111111111111111111", "positions_angstrom": [[9.258, 1.029, 11.021], [10.096, 2.97, 6.304], [1.269, 2.612, 13.786], [10.276, 7.886, 8.427], [8.275, 9.634, 7.784], [0.673, 5.413, 7.546], [8.766, 5.59, 10.102], [6.567, 9.819, 5.639], [0.773, 5.853, 9.869], [2.819, 2.218, 14.116], [7.968, 6.648, 6.653], [6.507, 6.234, 13.111], [10.433, 0.871, 7.848], [6.603, 4.826, 8.645], [6.757, 7.569, 12.136], [10.237, 1.318, 6.294], [4.514, 3.943, 13.499], [9.023, 2.427, 13.228], [9.266, 2.621, 14.827], [7.296, 4.849, 12.805], [8.426, 7.992, 5.797], [6.97, 3.848, 14.044], [10.074, 5.134, 13.911], [3.906, 7.888, 8.203], [6.893, 4.316, 11.304], [9.047, 0.356, 5.669], [1.273, 0.52, 8.679], [5.052, 3.951, 6.823], [8.095, 9.594, 6.171], [8.754, 8.41, 8.736], [5.484, 5.348, 15.627], [2.947, 9.52, 10.57], [3.338, 1.939, 10.048], [2.573, 0.771, 6.14], [4.541, 2.48, 7.274], [5.128, 10.182, 6.304], [2.569, 9.113, 12.04], [4.074, 2.488, 12.921], [9.911, 2.189, 11.84], [8.533, 8.899, 10.202], [7.159, 5.424, 10.081], [3.808, 0.417, 10.389], [5.519, 3.988, 14.791], [5.024, 1.237, 12.981], [3.434, 2.78, 11.431], [2.347, 10.496, 7.575], [9.445, 4.243, 15.182], [4.578, 6.407, 8.054], [10.07, 4.673, 9.97], [10.286, 3.612, 11.148], [6.599, 6.837, 10.639], [8.895, 5.139, 12.814], [7.896, 7.128, 8.222], [5.435, 1.147, 6.986], [3.135, 2.264, 6.478], [9.962, 4.317, 7.266], [5.689, 8.749, 12.21], [4.354, 2.448, 8.881], [2.32, 7.533, 7.964], [6.473, 6.124, 6.296], [8.878, 5.3, 6.543], [1.109, 0.936, 5.459], [3.874, 8.492, 9.698], [0.96, 6.769, 8.439], [9.624, 3.639, 8.713], [4.681, 8.892, 7.189], [5.628, 5.337, 7.446], [1.838, 1.881, 9.411], [3.78, 10.468, 5.38], [0.879, 1.74, 12.478], [5.229, 2.756, 15.778], [1.45, 9.854, 9.819], [5.504, 5.579, 22.339], [6.758, 2.077, 23.921], [0.249, 5.328, 20.217], [3.069, 4.076, 18.967], [8.227, 5.581, 22.526], [5.504, 2.077, 22.339], [5.466, 0.328, 24.296], [3.382, 7.338, 19.004], [5.465, 7.334, 24.295], [4.381, 0.315, 20.685], [4.174, 3.867, 20.712], [2.066, 8.705, 19.395], [0.212, 3.829, 24.287], [9.343, 7.329, 22.814], [8.144, 8.141, 12.761], [9.909, 7.404, 20.437], [1.44, 0.625, 19.986], [3.405, 2.066, 16.45], [10.331, 0.467, 16.952], [6.761, 9.076, 23.921], [4.076, 2.234, 18.547], [2.979, 2.08, 22.535], [5.507, 9.074, 22.337], [9.341, 3.829, 22.813], [0.212, 0.328, 24.288], [10.179, 9.462, 18.261], [8.228, 9.078, 22.527], [4.524, 5.558, 18.631], [9.768, 1.869, 18.304], [4.091, 7.332, 22.825], [9.555, 9.855, 15.448], [7.908, 7.327, 24.344], [2.653, 3.829, 24.347], [4.35, 7.149, 20.734], [5.465, 3.831, 24.296], [9.492, 3.79, 20.725], [7.906, 3.829, 24.339], [1.503, 9.078, 23.921], [6.621, 3.792, 19.925], [0.211, 7.329, 24.288], [7.506, 9.034, 18.692], [1.945, 5.896, 19.185], [5.879, 5.669, 20.229], [1.77, 0.876, 17.03], [5.454, 2.147, 20.251], [0.254, 5.573, 22.331], [7.035, 7.31, 20.5], [1.505, 5.577, 23.919], [6.76, 5.579, 23.92], [4.836, 8.846, 18.725], [6.626, 0.744, 19.562], [3.546, 7.331, 16.93], [9.342, 0.33, 22.815], [2.976, 9.082, 22.535], [2.652, 0.33, 24.35], [2.977, 5.581, 22.533], [0.251, 2.077, 22.333], [7.908, 0.328, 24.342], [4.093, 0.33, 22.826], [9.473, 0.318, 20.743], [8.525, 7.359, 18.718], [0.315, 9.382, 20.155], [6.142, 9.256, 20.17], [4.093, 3.832, 22.824], [1.384, 3.555, 19.898], [-0.004, 2.025, 20.156], [9.7, 5.49, 18.613], [0.253, 9.074, 22.333], [8.224, 2.078, 22.527], [1.505, 2.079, 23.919], [2.651, 7.329, 24.348], [5.503, 6.858, 16.84], [0.988, 6.129, 16.648], [3.2, 0.035, 18.762], [8.544, 8.05, 14.988], [2.542, 3.825, 17.036], [6.366, 8.234, 15.719], [8.026, 3.787, 17.785], [6.71, 0.168, 16.924], [6.875, 6.195, 18.225], [10.403, 6.632, 14.311], [9.064, 7.2, 16.833], [6.751, 0.27, 10.967], [4.186, 9.377, 14.111], [0.352, 2.09, 15.031], [4.22, 0.282, 16.607], [0.94, 4.212, 13.603], [10.34, 9.191, 11.961], [8.462, 1.858, 15.936]]}, "notes_on_the_results": {"known_limit": "Where our DFT code holds a lanthanide's 4f shell in the core, it uses pslibrary's PAW files with an added f projector. That projector was set by agreement with VASP, so a repeat in VASP isn't wholly independent. "}, "run_times": ["melt and quench of 2 cells with the learned potential PET-MAD, 64 runs (161 atoms): 2,192 to 5,043 s each on 4 vCPUs (AMD EPYC, Intel Xeon).", "r²SCAN relaxation in our DFT code, 128 runs (161 atoms): 113 to 1,314 s each on 16 vCPUs (AMD EPYC, Intel Xeon).", "HSE06 single point in our DFT code, 4 runs (161 atoms): 537 to 1,134 s each on 16 vCPUs (AMD EPYC, Intel Xeon)."]}